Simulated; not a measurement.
{"formula": "Pb2O3", "space_group": "Cmcm", "property": "band gap under pressure", "method": {"name": "r²SCAN+rVV10, from cells of slightly less and more volume with the shape and atoms relaxed, at 0 K", "program": "dft", "known_error": "In our tests of r²SCAN on nine mostly stiff crystals without moments, the gap's dE/d ln V was on average 1.0 eV from the measured one and its dE/dP 7 meV per GPa, though a soft crystal's error per GPa can be many times that."}, "notes": ["The slopes leave out spin–orbit coupling, which can change them.", "The remaining notes are on the crystal's structure and ground state.", "The gap in r²SCAN+rVV10 is typically 20 to 30% too narrow, by our tests."], "caution": "Some of these results are doubtful; see the notes after them.", "values": {"gap_slope_with_pressure_meV_per_GPa": 0.6, "gap_slope_with_log_volume_eV": -0.05, "least_direct_gap_slope_with_log_volume_eV": -0.87, "hydrostatic_bulk_modulus_GPa": 81.6}, "structure": {"cell": {"a": 3.341, "b": 11.045, "c": 8.15}, "sites": [["Pb", "4a", 0, 0, 0], ["Pb", "4c", 0, 0.2707, 0.25], ["O", "4c", 0, 0.9247, 0.25], ["O", "8f", 0, 0.3729, 0.5358]], "relaxed_in": "r²SCAN+rVV10", "starting_structure": "a calculated one from the Alexandria database"}, "ground_state": {"method": "r²SCAN+rVV10", "program": "dft", "energy_above_hull_meV_per_atom": 16, "band_gap_eV": 1.27, "band_gap_with_spin_orbit_eV": 1.25, "magnetic_order": "none"}, "notes_on_the_results": {"notes": ["With 2% less and more volume (steps of 0.02 in ln V), and the shape and atoms relaxed, the pressure changes by +1.79 and −1.48 GPa, which is a bulk modulus of 81.6 GPa. Each 1% of volume changes a by 0.20%, b by 0.50% and c by 0.30%.", "The r²SCAN+rVV10 gap changes by +4 meV when squeezed and by +2 meV when stretched, so dE/d ln V is −0.05 eV and dE/dP is 0.6 meV per GPa. The two sides differ, so that slope is rough.", "The least direct gap changes by +19 meV when squeezed and by −16 meV when stretched, so its dE/d ln V is −0.87 eV and its dE/dP is 10.7 meV per GPa.", "A slope of under 1 eV in the volume is within the method's error, so even its sign is unsure.", "The remaining notes are on the crystal's structure and ground state.", "The crystal lies 16 meV per atom above another structure of this formula, one from the Materials Project in space group P2_1/c."]}, "run_times": {"this_property": ["r²SCAN+rVV10 relaxation in a fixed cell, 8 runs (10 atoms, 288 k-points): from 7 s (1 step) to 20 s (6 steps) on 16 vCPUs (AMD EPYC), summing to 93 s.", "r²SCAN+rVV10 single point with band energies, 3 runs (10 atoms, 81 k-points, bands at 51 k-points): 15 to 16 s each on 4 vCPUs (AMD EPYC), summing to 46 s.", "Together these used 28 vCPU-minutes."]}}